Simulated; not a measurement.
{"material": "I4₁/amd YSi₂(001) on Pm-3m YB₆(110)", "family": "joints between two conductors", "design": {"substrate": "YB6", "film": "YSi2", "fit": 1}, "method": "One abrupt interface between two stoichiometric slabs in vacuum, at 0 K, with the film strained to the substrate. Each crystal was relaxed beforehand in r²SCAN+rVV10 in VASP. The learned potential PET-MAD ranked its faces and endings, and with D3 chose the arrangement, and but for a ferromagnet set the film's thinning and inner displacements and each slab's far face, which DFT holds as they are. r²SCAN+rVV10 in our DFT code (PAW, 480 eV, dipole correction) relaxed up to 6 Å on each side of the interface, and the same atoms of each slab alone, for up to three pairs of endings. The values are those of the pair with the highest work of separation less what its two cuts cost in the potential.", "check_against_measurements": {"summary": "The works were compared with published values for 30 pairs. The 6 pairs of solid elements, whose values rest on estimated surface energies, were 0.27 J/m² off (root mean square), but the 24 of a metal on a carbide, nitride or boride, mostly measured as liquid drops and then raised by 28% (the median by which the solid metals' calculated surface energies exceed their liquids' measured surface tensions), were 1.3 J/m² too high on average, and their differences hardly beat predicting none (1.15 against 1.26 J/m²). The work functions of 41 faces, nearly all of elements, were 0.31 eV off, and 0.11 eV too low on average. Works between other compounds, and the distance, are unchecked. About a fifth of the library was added after this comparison: most of its magnets, ordered alloys and semimetals, every crystal of over 24 atoms, and those with Pr, Nd or a noble gas.", "properties": {"work of separation": {"bar": "missed, with an error in a change of 1.18 J/m², against a bar of 0.45 and 1.44 for predicting no change", "least_change_taken_as_resolved": "1.45 J/m²"}, "contact potential": {"bar": "missed, with an error in a change of 0.41 eV, against a bar of 0.30 and 0.82 for predicting no change", "least_change_taken_as_resolved": "0.45 eV"}}}, "known_limit": "Where a line on other endings gives only their values, their warnings weren't printed. Such an ending may have a field, charge in its bands, next to no gap or rearranged atoms, as about half of those in a test of junctions did.", "warnings": ["Nothing tests whether the two crystals would react, or whether this interface could be grown. Other faces, endings or oxygen contents can give very different values."], "substrate": {"formula": "YB6", "space_group": "Pm-3m", "lattice_lengths_A": [4.086, 4.086, 4.086], "face": "(110)", "cells_in_the_ending": 1, "outer_planes_before_relaxing": "B₂, B₂ at 1.1 Å, YB₂ at 2.0 Å, B₂ at 2.9 Å", "bare_work_function_eV": 5.51}, "film": {"formula": "YSi2", "space_group": "I4_1/amd", "lattice_lengths_A": [3.953, 3.953, 14.593], "face": "(001)", "cells_in_the_ending": 1, "outer_planes_before_relaxing": "Si, Y at 1.2 Å, Si at 2.4 Å", "bare_work_function_eV": 4.48}, "fit": "3 cells of YSi₂(001) on 2 of YB₆(110), with [010] along [001], in 47.2 Å² and 92 atoms; the film is strained by +3.4% and −2.5% in the plane and −0.3% along its normal", "values": {"work_of_separation_J_per_m2": 2.37, "shortest_distance_across_A": 2.0, "contact_potential_eV": -1.03}, "standard_errors": {}, "definitions": {"work_of_separation_J_per_m2": "The energy to part the interface into two relaxed slabs, with the film still strained.", "shortest_distance_across_A": "The shortest distance between an atom of the substrate and one of the film.", "contact_potential_eV": "The film's work function less the substrate's, on the bare faces that join."}, "search": ["the learned potential PET-MAD, with D3's dispersion, relaxed 32 placings of 2 pairs of endings, and has a work of separation of 2.26 J/m² for this one", "YB₆ ends, before relaxing and in one cell of its face, in B₂, B₂ at 1.1 Å, YB₂ at 2.0 Å, B₂ at 2.9 Å", "YSi₂ ends, before relaxing and in one cell of its face, in Si, Y at 1.2 Å, Si at 2.4 Å"], "other_endings": ["in the same DFT with YB₆ ending in YB₂, B₂ at 0.9 Å, B₂ at 2.0 Å, YB₂ at 2.9 Å, which ranks 0.40 J/m² behind: contact potential +0.82 eV and work of separation 1.97 J/m²"], "bonding": "shortest distance across 2.00 Å (Si–B, the film's atom first); contacts within 1.17 times their covalent radii and 0.7 Å of both atoms' shortest: Si–B 14.8 per nm² at 2.00–2.17 Å, Y–B 14.8 per nm² at 2.56–2.83 Å", "structure": {"cell_A": [[4.086, 0.0, 0.0], [0.0, 11.557, 0.0], [0.0, 0.0, 38.4]], "symbols": "Y B B B B B B Y B B B B B B Y B B B B B B Y B B B B B B Y B B B B B B Y B B B B B B Y B B B B B B Y B B B B B B Si Y Si Si Y Si Si Y Si Si Y Si Si Y Si Si Y Si Si Y Si Si Y Si Si Y Si Si Y Si Si Y Si Si Y Si", "substrate_atoms": 56, "positions_from_the_learned_potential_A": [[4.07, 0.01, 7.29], [3.31, 2.89, 7.03], [0.75, 2.88, 7.03], [2.03, 1.97, 7.57], [2.03, 3.8, 7.57], [2.03, 0.89, 8.83], [2.03, 4.89, 8.83], [0.03, 2.88, 9.66], [3.26, 11.56, 9.74], [0.81, 11.56, 9.74], [2.04, 4.9, 10.58], [2.04, 0.88, 10.58], [2.04, 3.76, 11.72], [2.04, 2.02, 11.72], [4.0, 0.0, 12.65], [3.27, 2.86, 12.58], [0.81, 2.9, 12.57], [2.01, 2.01, 13.47], [2.07, 3.75, 13.43], [1.78, 0.89, 14.64], [2.19, 4.91, 14.54], [0.17, 3.08, 15.37], [2.93, 0.02, 15.56], [0.47, 0.03, 15.42], [2.28, 4.84, 16.27], [1.64, 0.91, 16.4], [2.33, 3.63, 17.45], [1.41, 2.14, 17.58], [4.07, 5.79, 7.29], [3.31, 8.66, 7.03], [0.75, 8.66, 7.03], [2.03, 7.75, 7.57], [2.03, 9.58, 7.57], [2.03, 6.67, 8.83], [2.03, 10.66, 8.83], [0.03, 8.66, 9.66], [3.26, 5.78, 9.74], [0.81, 5.78, 9.74], [2.04, 10.68, 10.58], [2.04, 6.65, 10.58], [2.04, 9.54, 11.72], [2.04, 7.8, 11.72], [0.11, 5.8, 12.57], [3.27, 8.7, 12.59], [0.81, 8.66, 12.58], [2.08, 7.8, 13.44], [2.0, 9.55, 13.48], [2.19, 6.62, 14.54], [1.78, 10.71, 14.65], [0.17, 8.44, 15.38], [3.45, 5.77, 15.39], [1.0, 5.76, 15.47], [1.62, 10.73, 16.41], [2.25, 6.66, 16.34], [1.38, 9.44, 17.52], [2.28, 8.05, 17.23], [1.12, 1.69, 31.37], [3.17, 11.32, 30.25], [1.12, 1.69, 29.09], [1.12, 11.32, 27.79], [3.16, 1.69, 26.65], [1.12, 11.32, 25.49], [3.16, 11.32, 24.32], [1.13, 1.67, 23.11], [3.17, 11.34, 21.93], [3.31, 1.71, 20.63], [1.37, 11.48, 19.2], [3.4, 9.39, 18.24], [1.12, 9.39, 31.37], [3.17, 7.47, 30.25], [1.12, 9.4, 29.09], [1.12, 7.47, 27.79], [3.16, 9.4, 26.65], [1.12, 7.47, 25.49], [3.16, 7.47, 24.32], [1.12, 9.42, 23.08], [3.15, 7.51, 21.99], [3.29, 9.42, 20.63], [1.17, 7.44, 19.6], [3.02, 5.4, 18.38], [1.12, 5.54, 31.37], [3.17, 3.62, 30.25], [1.12, 5.54, 29.09], [1.12, 3.62, 27.79], [3.16, 5.54, 26.65], [1.12, 3.62, 25.49], [3.16, 3.62, 24.32], [1.12, 5.56, 23.16], [3.16, 3.6, 22.03], [3.19, 5.55, 20.76], [1.18, 3.68, 19.81], [3.42, 1.99, 18.22]], "relaxed_positions_A": [[4.07, 0.01, 7.29], [3.31, 2.89, 7.03], [0.75, 2.88, 7.03], [2.03, 1.97, 7.57], [2.03, 3.8, 7.57], [2.03, 0.89, 8.83], [2.03, 4.89, 8.83], [0.03, 2.88, 9.66], [3.26, 11.56, 9.74], [0.81, 11.56, 9.74], [2.04, 4.9, 10.58], [2.04, 0.88, 10.58], [2.04, 3.76, 11.72], [2.04, 2.02, 11.72], [4.01, 0.0, 12.49], [3.27, 2.86, 12.6], [0.82, 2.9, 12.58], [2.0, 2.01, 13.48], [2.07, 3.75, 13.45], [1.75, 0.89, 14.68], [2.18, 4.91, 14.56], [0.2, 3.15, 15.44], [2.91, 0.01, 15.61], [0.44, 0.03, 15.45], [2.24, 4.86, 16.32], [1.63, 0.9, 16.44], [2.31, 3.62, 17.46], [1.41, 2.14, 17.63], [4.07, 5.79, 7.29], [3.31, 8.66, 7.03], [0.75, 8.66, 7.03], [2.03, 7.75, 7.57], [2.03, 9.58, 7.57], [2.03, 6.67, 8.83], [2.03, 10.66, 8.83], [0.03, 8.66, 9.66], [3.26, 5.78, 9.74], [0.81, 5.78, 9.74], [2.04, 10.68, 10.58], [2.04, 6.65, 10.58], [2.04, 9.54, 11.72], [2.04, 7.8, 11.72], [0.02, 5.77, 12.48], [3.27, 8.7, 12.6], [0.82, 8.66, 12.58], [2.07, 7.8, 13.45], [2.0, 9.56, 13.49], [2.18, 6.62, 14.56], [1.76, 10.7, 14.68], [0.19, 8.41, 15.4], [3.43, 5.78, 15.43], [0.99, 5.77, 15.51], [1.6, 10.72, 16.43], [2.23, 6.66, 16.36], [1.38, 9.42, 17.56], [2.29, 8.07, 17.21], [1.16, 1.48, 31.51], [3.21, 11.12, 30.38], [1.17, 1.49, 29.22], [1.16, 11.12, 27.93], [3.2, 1.49, 26.78], [1.16, 11.12, 25.62], [3.21, 11.12, 24.45], [1.19, 1.46, 23.28], [3.25, 11.18, 22.07], [3.35, 1.51, 20.66], [1.39, 11.48, 19.08], [3.42, 9.33, 18.27], [1.16, 9.19, 31.51], [3.21, 7.27, 30.38], [1.17, 9.19, 29.22], [1.16, 7.27, 27.93], [3.2, 9.19, 26.78], [1.16, 7.27, 25.62], [3.21, 7.27, 24.45], [1.16, 9.22, 23.23], [3.21, 7.38, 22.09], [3.23, 9.29, 20.69], [1.2, 7.3, 19.54], [3.24, 5.21, 18.56], [1.16, 5.34, 31.51], [3.21, 3.42, 30.38], [1.17, 5.34, 29.22], [1.16, 3.41, 27.93], [3.2, 5.34, 26.78], [1.16, 3.42, 25.62], [3.21, 3.42, 24.45], [1.18, 5.37, 23.34], [3.23, 3.4, 22.17], [3.27, 5.4, 20.91], [1.28, 3.51, 19.96], [3.43, 2.04, 18.24]], "largest_force_eV_per_A": 0.061}, "run_times": ["structure search with the learned potential PET-MAD and D3 (92 atoms): 257 s on 16 vCPUs (AMD EPYC).", "r²SCAN+rVV10 relaxation of a slab in our DFT code, 5 runs (36 to 92 atoms): 24 to 299 s each on 16 vCPUs (AMD EPYC, Intel Xeon).", "r²SCAN+rVV10 single point of a slab in our DFT code, 5 runs (36 to 92 atoms): 22 to 89 s each on 16 vCPUs (AMD EPYC, Intel Xeon)."]}